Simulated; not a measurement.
{"material": "amorphous Hf₀.₉Si₀.₁O₂ on monolayer MoSe₂", "family": "amorphous insulators on monolayer channels", "design": {"channel": "MoSe2", "host": "Hf", "guest": "Si", "share": 0.1, "nitrogen": 0}, "what": "one periodic stack of amorphous Hf₀.₉Si₀.₁O₂ and monolayer MoSe₂, with two interfaces", "formula": "Hf36Mo12H8O84Se24Si4", "method": "A stack is periodic, with one perfect trigonal prismatic sheet of 12 formula units between the two faces of a film of the insulator. The film was melted and quenched alone by the learned potential PET-MAD, with every mass set to 25 u, and four hydrogens on each face, which extra anions balance (two H₂O in an oxide). Restraints kept it within 21 Å, the anions apart, and each hydrogen on an anion near its face. That potential, with D3's dispersion, laid the sheet on the film and set the stack's height. Then r²SCAN+rVV10 relaxed its atoms for up to about eight steps at Γ, and r²SCAN at one other k-point lined up the sheet and the film's middle by the potentials at their atoms. The insulator's edges are medians over 6 cells of the glass alone, which PET-MAD quenched and r²SCAN relaxed. They are from PBE0 with 1/ε∞ of exact exchange, in one snapshot of PET-MAD's zero-point and 300 K vibrations. The sheet is cut from the 2H crystal, as r²SCAN+rVV10 relaxes that. Its edges are the free sheet's in HSE06, each moved as spin–orbit coupling moves r²SCAN's. The code is our DFT code, but for the crystal, the spin–orbit shifts and the glass's ε∞, which are VASP's.", "check_against_measurements": {"summary": "This method failed its check, against 20 barriers for holes by photoemission on MoS₂ and WS₂ of one or more layers. A change of insulator was 1.31 eV off (root mean square), where 0.5 was allowed and predicting no change gives 1.28. The values were 1.0 eV off, and the worst, one each of TiO₂ and ZnO, 2.5 eV. Three changes of channel on silica were 0.95 eV off, against 0.57. Six conduction edges by internal photoemission were from 0.4 eV too low to 1.4 eV too high. These figures are from before hydrogen was tethered to the anions in the melt. The channel's gap, which the barrier for electrons subtracts, is unchecked, as are the density, the permittivity and the bonds.", "properties": {}}, "caveats": ["The barriers rest on the dipoles of the film's faces, which the potential and the assumed amount of hydrogen set, and the standard errors leave that out. The potential feels no long-range field, and nothing keeps a film unpolarised. So a stack's barriers are for the film's middle, between faces whose own can differ by 2 eV. An insulator that is grown on a sheet may meet it quite differently, and its screening of the sheet's gap isn't included.", "A stack has a gap if r²SCAN gives it over 0.3 eV at its one k-point. The others are averaged in, and the mean is unsound if they are the majority.", "By our own rule, a cell is partly crystallised if its cations' strongest Bragg peak is over half a perfect crystal's. Glassy ones have 0.15 to 0.4 of it, and some lie between.", "The hybrid's gaps of these glasses can miss those of real films by about 2 eV either way. Silica's is 9.9 eV against a measured 8.9 (Afanas'ev and Stesmans, 2000).", "The quick quench leaves defects in some films, such as molecules of water, or silicon with under four anions."], "this_stack": {"electron_barrier_ev": 2.601, "hole_barrier_ev": 2.082, "r2scan_gap_at_one_k_point_ev": 1.99}, "mean_of_all_stacks": {"electron_barrier_ev": 2.058, "hole_barrier_ev": 2.623, "percent_with_a_gap": 100.0}, "partly_crystallised": false, "strongest_bragg_peak_of_the_cations": 0.379, "closest_pair_across_without_hydrogen": {"atoms": "Se–O", "angstrom": 2.9}, "hydrogens_on_no_anion": 0, "oxygens_with_two_or_more_hydrogens": 0, "silicons_with_under_four_anions": 0, "quench_ps": 13.8, "structure_from_learned_potential": {"lattice_angstrom": [[11.46, 0.0, 0.0], [-5.73, 9.924, 0.0], [0.0, 0.0, 22.79]], "sites_fractional": [["Mo", 0.1807, 0.6968, 0.0696], ["Se", 0.8463, 0.3635, 0.9953], ["Se", 0.8464, 0.3619, 0.1392], ["Mo", 0.3461, 0.0284, 0.0687], ["Se", 0.0132, 0.6964, 0.997], ["Se", 0.0125, 0.695, 0.142], ["Mo", 0.1774, 0.1939, 0.0692], ["Se", 0.8442, 0.8604, 0.9976], ["Se", 0.8466, 0.8646, 0.1429], ["Mo", 0.3458, 0.5315, 0.0711], ["Se", 0.012, 0.1945, 0.9959], ["Se", 0.0121, 0.1957, 0.1408], ["Mo", 0.5121, 0.8628, 0.0706], ["Se", 0.1815, 0.5311, 0.9967], ["Se", 0.1773, 0.5289, 0.1419], ["Mo", 0.5126, 0.3625, 0.0697], ["Se", 0.178, 0.0279, 0.9963], ["Se", 0.1804, 0.0295, 0.1415], ["Mo", 0.6787, 0.6959, 0.0716], ["Se", 0.3451, 0.3651, 0.9997], ["Se", 0.3439, 0.3606, 0.1421], ["Mo", 0.8455, 0.029, 0.0692], ["Se", 0.5132, 0.6963, 0.9983], ["Se", 0.5125, 0.6963, 0.1443], ["Mo", 0.6787, 0.1956, 0.068], ["Se", 0.3468, 0.8619, 0.9964], ["Se", 0.3458, 0.8635, 0.1427], ["Mo", 0.8458, 0.5292, 0.0689], ["Se", 0.5118, 0.1963, 0.996], ["Se", 0.5127, 0.1961, 0.1404], ["Mo", 0.0123, 0.8624, 0.0699], ["Se", 0.6781, 0.5309, 0.9977], ["Se", 0.6794, 0.5271, 0.1427], ["Mo", 0.0137, 0.3627, 0.0682], ["Se", 0.678, 0.0273, 0.9966], ["Se", 0.68, 0.0318, 0.1418], ["Si", 0.1825, 0.8957, 0.7733], ["Hf", 0.276, 0.0653, 0.6105], ["O", 0.4763, 0.0766, 0.5836], ["Hf", 0.791, 0.2776, 0.4492], ["O", 0.1325, 0.9474, 0.8297], ["O", 0.6642, 0.1604, 0.3801], ["O", 0.395, 0.2331, 0.5472], ["Si", 0.0077, 0.2048, 0.7649], ["O", 0.8392, 0.9568, 0.6241], ["Hf", 0.2368, 0.3633, 0.5517], ["O", 0.615, 0.4483, 0.627], ["Hf", 0.135, 0.4673, 0.4123], ["O", 0.2292, 0.243, 0.6317], ["Hf", 0.676, 0.9884, 0.3806], ["O", 0.5822, 0.4721, 0.7347], ["Hf", 0.0169, 0.4544, 0.552], ["O", 0.5899, 0.2437, 0.475], ["O", 0.71, 0.5894, 0.3845], ["O", 0.5848, 0.0435, 0.7167], ["O", 0.7268, 0.8826, 0.7279], ["O", 0.7851, 0.0844, 0.4583], ["O", 0.7198, 0.6887, 0.2745], ["O", 0.9276, 0.9898, 0.5026], ["Hf", 0.9702, 0.8617, 0.5505], ["Hf", 0.4727, 0.107, 0.3455], ["O", 0.709, 0.3265, 0.7043], ["O", 0.2712, 0.4759, 0.4756], ["O", 0.2219, 0.5618, 0.7959], ["O", 0.5391, 0.5495, 0.4795], ["O", 0.001, 0.316, 0.4714], ["O", 0.8966, 0.5851, 0.318], ["Hf", 0.0115, 0.1547, 0.641], ["O", 0.5964, 0.6947, 0.6464], ["O", 0.6995, 0.4806, 0.8584], ["O", 0.306, 0.1568, 0.3211], ["Si", 0.4766, 0.9375, 0.5721], ["O", 0.928, 0.3418, 0.3754], ["O", 0.5516, 0.1216, 0.2653], ["Hf", 0.3476, 0.3361, 0.349], ["Hf", 0.1813, 0.7646, 0.4874], ["O", 0.7794, 0.6979, 0.7377], ["O", 0.8038, 0.3234, 0.5397], ["O", 0.3301, 0.0293, 0.4132], ["O", 0.9361, 0.5528, 0.7237], ["Hf", 0.2312, 0.1486, 0.8143], ["Hf", 0.6102, 0.5919, 0.5654], ["O", 0.1612, 0.2031, 0.4994], ["Hf", 0.5178, 0.6611, 0.2975], ["O", 0.2858, 0.921, 0.3038], ["Hf", 0.9413, 0.4342, 0.3028], ["O", 0.0709, 0.307, 0.7073], ["O", 0.4646, 0.8501, 0.6313], ["O", 0.3961, 0.3147, 0.4298], ["O", 0.9391, 0.8273, 0.3668], ["O", 0.5278, 0.5939, 0.8215], ["O", 0.8985, 0.7153, 0.6335], ["Hf", 0.4437, 0.6524, 0.4592], ["O", 0.9932, 0.3411, 0.245], ["O", 0.2325, 0.8882, 0.6396], ["O", 0.6423, 0.9961, 0.5655], ["O", 0.8029, 0.4554, 0.429], ["O", 0.0582, 0.5603, 0.4697], ["O", 0.9676, 0.4694, 0.6329], ["O", 0.1304, 0.5619, 0.3338], ["O", 0.6202, 0.8356, 0.4399], ["O", 0.8316, 0.1665, 0.6606], ["Hf", 0.2947, 0.7646, 0.3389], ["Hf", 0.6743, 0.9708, 0.6658], ["O", 0.3537, 0.2944, 0.7604], ["O", 0.0433, 0.9686, 0.2753], ["O", 0.6791, 0.4744, 0.5256], ["Hf", 0.5774, 0.6795, 0.7413], ["O", 0.0664, 0.9942, 0.6222], ["Si", 0.2922, 0.6955, 0.7546], ["Hf", 0.5203, 0.1627, 0.7314], ["Hf", 0.524, 0.4242, 0.8206], ["O", 0.8897, 0.237, 0.7804], ["Hf", 0.9168, 0.6527, 0.4052], ["Hf", 0.85, 0.8772, 0.3087], ["O", 0.1, 0.2108, 0.8195], ["O", 0.5199, 0.7209, 0.543], ["O", 0.7466, 0.3724, 0.2648], ["O", 0.1242, 0.0658, 0.413], ["Hf", 0.6849, 0.4999, 0.304], ["Hf", 0.7653, 0.5377, 0.6931], ["O", 0.1891, 0.9625, 0.5276], ["O", 0.312, 0.0461, 0.7574], ["O", 0.4385, 0.5804, 0.3737], ["O", 0.433, 0.2029, 0.6639], ["Hf", 0.1566, 0.9582, 0.3522], ["O", 0.4128, 0.4771, 0.5949], ["Hf", 0.6059, 0.4286, 0.4416], ["O", 0.3794, 0.7049, 0.2775], ["O", 0.0424, 0.2893, 0.5797], ["O", 0.7689, 0.7627, 0.538], ["Hf", 0.4155, 0.3755, 0.6738], ["O", 0.1303, 0.7783, 0.3936], ["O", 0.0617, 0.8378, 0.7246], ["Hf", 0.0016, 0.1415, 0.4382], ["O", 0.558, 0.244, 0.8132], ["Hf", 0.2878, 0.1345, 0.4726], ["O", 0.2321, 0.6573, 0.6865], ["O", 0.4823, 0.4658, 0.2843], ["O", 0.2243, 0.5325, 0.5796], ["O", 0.8794, 0.0365, 0.3625], ["O", 0.3644, 0.2734, 0.8754], ["O", 0.3859, 0.5282, 0.7025], ["O", 0.2392, 0.7929, 0.7818], ["O", 0.5611, 0.33, 0.3531], ["Hf", 0.6066, 0.288, 0.5614], ["Hf", 0.0832, 0.6965, 0.6557], ["Hf", 0.8976, 0.349, 0.7069], ["O", 0.9819, 0.7498, 0.4848], ["O", 0.4536, 0.761, 0.7474], ["O", 0.9915, 0.0667, 0.7291], ["Hf", 0.3872, 0.6429, 0.6316], ["O", 0.6613, 0.8596, 0.3134], ["Hf", 0.7215, 0.9086, 0.5161], ["O", 0.0963, 0.675, 0.5673], ["O", 0.1666, 0.3173, 0.3744], ["O", 0.3727, 0.8509, 0.5209], ["O", 0.4783, 0.9222, 0.3631], ["Hf", 0.8993, 0.8684, 0.6945], ["O", 0.293, 0.6897, 0.4244], ["H", 0.5014, 0.0558, 0.2357], ["H", 0.6781, 0.2763, 0.2573], ["H", 0.0935, 0.0173, 0.241], ["H", 0.0672, 0.3264, 0.2528], ["H", 0.7643, 0.5728, 0.867], ["H", 0.2535, 0.5004, 0.7864], ["H", 0.6446, 0.278, 0.8321], ["H", 0.3429, 0.293, 0.9144]]}, "structure_after_r2scan": {"lattice_angstrom": [[11.46, 0.0, 0.0], [-5.73, 9.924, 0.0], [0.0, 0.0, 22.79]], "sites_fractional": [["Mo", 0.2189, 0.7363, 0.0723], ["Se", 0.8865, 0.4037, 0.9982], ["Se", 0.8896, 0.4053, 0.1432], ["Mo", 0.3863, 0.07, 0.0715], ["Se", 0.0535, 0.7378, 0.999], ["Se", 0.0522, 0.736, 0.1456], ["Mo", 0.219, 0.2353, 0.0702], ["Se", 0.8847, 0.9019, 0.9999], ["Se", 0.8842, 0.9033, 0.1457], ["Mo", 0.3851, 0.5717, 0.0724], ["Se", 0.0516, 0.2351, 0.9976], ["Se", 0.056, 0.2372, 0.1434], ["Mo", 0.5534, 0.9038, 0.0731], ["Se", 0.2201, 0.5717, 0.9985], ["Se", 0.2172, 0.5685, 0.1454], ["Mo", 0.5535, 0.4037, 0.0706], ["Se", 0.2179, 0.0665, 0.9985], ["Se", 0.2202, 0.0715, 0.1445], ["Mo", 0.7182, 0.7355, 0.0732], ["Se", 0.3868, 0.4072, 0.9995], ["Se", 0.3849, 0.4019, 0.1435], ["Mo", 0.8859, 0.0704, 0.072], ["Se", 0.5533, 0.7379, 0.0], ["Se", 0.5516, 0.7353, 0.1464], ["Mo", 0.7198, 0.2374, 0.0717], ["Se", 0.387, 0.9027, 0.9994], ["Se", 0.3854, 0.9034, 0.1451], ["Mo", 0.8869, 0.5708, 0.0714], ["Se", 0.553, 0.2363, 0.9979], ["Se", 0.5524, 0.2385, 0.1434], ["Mo", 0.0521, 0.9027, 0.0727], ["Se", 0.7206, 0.5724, 0.999], ["Se", 0.7189, 0.5668, 0.1447], ["Mo", 0.0543, 0.4033, 0.0708], ["Se", 0.7188, 0.0695, 0.9994], ["Se", 0.7207, 0.0722, 0.1456], ["Si", 0.169, 0.8853, 0.7721], ["Hf", 0.2632, 0.0551, 0.6096], ["O", 0.4609, 0.064, 0.5819], ["Hf", 0.7819, 0.2685, 0.4482], ["O", 0.123, 0.9371, 0.8297], ["O", 0.6573, 0.1498, 0.3803], ["O", 0.3829, 0.2245, 0.5464], ["Si", 0.9959, 0.1933, 0.7633], ["O", 0.8241, 0.9474, 0.6217], ["Hf", 0.2284, 0.3527, 0.5503], ["O", 0.604, 0.4382, 0.6272], ["Hf", 0.1266, 0.4585, 0.4105], ["O", 0.2172, 0.2312, 0.6315], ["Hf", 0.6669, 0.976, 0.3817], ["O", 0.5701, 0.4623, 0.735], ["Hf", 0.0064, 0.4437, 0.5511], ["O", 0.5787, 0.2327, 0.4744], ["O", 0.7019, 0.5795, 0.3839], ["O", 0.5705, 0.0337, 0.7153], ["O", 0.7156, 0.8735, 0.7267], ["O", 0.7773, 0.0745, 0.459], ["O", 0.7145, 0.68, 0.2745], ["O", 0.9198, 0.9784, 0.5022], ["Hf", 0.9598, 0.8481, 0.549], ["Hf", 0.4678, 0.0995, 0.3457], ["O", 0.6963, 0.3157, 0.704], ["O", 0.2608, 0.4651, 0.4749], ["O", 0.2111, 0.5521, 0.7934], ["O", 0.5285, 0.5391, 0.4791], ["O", 0.9906, 0.3062, 0.469], ["O", 0.8875, 0.5693, 0.3181], ["Hf", 0.9993, 0.1442, 0.639], ["O", 0.5873, 0.6837, 0.6463], ["O", 0.6834, 0.4679, 0.8607], ["O", 0.2982, 0.1481, 0.3201], ["Si", 0.4643, 0.9265, 0.5709], ["O", 0.9187, 0.3408, 0.3743], ["O", 0.5413, 0.1103, 0.265], ["Hf", 0.3373, 0.3264, 0.3474], ["Hf", 0.1713, 0.7543, 0.4856], ["O", 0.7677, 0.6879, 0.7368], ["O", 0.7932, 0.3132, 0.5393], ["O", 0.3215, 0.0199, 0.4115], ["O", 0.9242, 0.542, 0.723], ["Hf", 0.2212, 0.1383, 0.8141], ["Hf", 0.5999, 0.5813, 0.5649], ["O", 0.1523, 0.1931, 0.4981], ["Hf", 0.5125, 0.6515, 0.2977], ["O", 0.2765, 0.9095, 0.3022], ["Hf", 0.9376, 0.4222, 0.2991], ["O", 0.0594, 0.2966, 0.706], ["O", 0.4522, 0.8395, 0.6301], ["O", 0.3866, 0.3041, 0.4278], ["O", 0.9319, 0.8153, 0.3637], ["O", 0.518, 0.5857, 0.8211], ["O", 0.886, 0.7025, 0.6328], ["Hf", 0.434, 0.6429, 0.4593], ["O", 0.9518, 0.2845, 0.2511], ["O", 0.2185, 0.8778, 0.6391], ["O", 0.63, 0.9869, 0.5645], ["O", 0.7933, 0.447, 0.4312], ["O", 0.0502, 0.5508, 0.4685], ["O", 0.9593, 0.4586, 0.6326], ["O", 0.126, 0.5503, 0.3293], ["O", 0.6119, 0.8245, 0.4415], ["O", 0.819, 0.1565, 0.6596], ["Hf", 0.2883, 0.7552, 0.3369], ["Hf", 0.6614, 0.961, 0.665], ["O", 0.3426, 0.283, 0.7597], ["O", 0.0392, 0.9703, 0.2756], ["O", 0.6665, 0.4618, 0.5256], ["Hf", 0.5667, 0.6695, 0.7405], ["O", 0.0518, 0.9821, 0.6207], ["Si", 0.2816, 0.6862, 0.7522], ["Hf", 0.5078, 0.153, 0.7308], ["Hf", 0.5113, 0.4154, 0.8206], ["O", 0.8781, 0.2257, 0.7794], ["Hf", 0.9087, 0.6412, 0.4036], ["Hf", 0.8437, 0.8695, 0.3072], ["O", 0.089, 0.1989, 0.8175], ["O", 0.5084, 0.7088, 0.5437], ["O", 0.7396, 0.363, 0.2624], ["O", 0.1147, 0.0541, 0.4122], ["Hf", 0.6781, 0.489, 0.3033], ["Hf", 0.7534, 0.5277, 0.6928], ["O", 0.1804, 0.9527, 0.5266], ["O", 0.298, 0.0358, 0.7557], ["O", 0.4299, 0.5697, 0.3734], ["O", 0.423, 0.1929, 0.6625], ["Hf", 0.1492, 0.9486, 0.3509], ["O", 0.4025, 0.4663, 0.5945], ["Hf", 0.5965, 0.4195, 0.4411], ["O", 0.3765, 0.6971, 0.2763], ["O", 0.032, 0.2775, 0.5772], ["O", 0.7592, 0.7515, 0.5372], ["Hf", 0.4048, 0.365, 0.673], ["O", 0.123, 0.7671, 0.3923], ["O", 0.0471, 0.8279, 0.7241], ["Hf", 0.9925, 0.1302, 0.4383], ["O", 0.5396, 0.2319, 0.8133], ["Hf", 0.2786, 0.1246, 0.4713], ["O", 0.2218, 0.6474, 0.6843], ["O", 0.4759, 0.4555, 0.2838], ["O", 0.2131, 0.5209, 0.5787], ["O", 0.8707, 0.0262, 0.3628], ["O", 0.3501, 0.2668, 0.8762], ["O", 0.3756, 0.5181, 0.7015], ["O", 0.2265, 0.7824, 0.7788], ["O", 0.5562, 0.3201, 0.3528], ["Hf", 0.5955, 0.2765, 0.5605], ["Hf", 0.0715, 0.6859, 0.6545], ["Hf", 0.8853, 0.3383, 0.7063], ["O", 0.9735, 0.7407, 0.4826], ["O", 0.443, 0.7519, 0.7454], ["O", 0.978, 0.0558, 0.727], ["Hf", 0.3766, 0.6326, 0.6299], ["O", 0.6544, 0.8483, 0.3149], ["Hf", 0.7147, 0.9009, 0.5173], ["O", 0.0843, 0.6653, 0.5662], ["O", 0.1561, 0.3063, 0.3735], ["O", 0.3624, 0.8379, 0.5193], ["O", 0.47, 0.9118, 0.3633], ["Hf", 0.8855, 0.8575, 0.6926], ["O", 0.2838, 0.6776, 0.4222], ["H", 0.4878, 0.0425, 0.2364], ["H", 0.6719, 0.2669, 0.2555], ["H", 0.0973, 0.0283, 0.2449], ["H", 0.9885, 0.2329, 0.2689], ["H", 0.7524, 0.5587, 0.8688], ["H", 0.2391, 0.489, 0.7815], ["H", 0.6202, 0.2571, 0.8358], ["H", 0.3246, 0.2942, 0.912]]}, "definitions": "The barrier for holes is the channel's valence edge less the insulator's, and that for electrons is the insulator's conduction edge less the channel's. By our own rule, the glass's valence edge passes over one filled level for every 20 anions, which in oxides usually puts it 0.2 to 0.7 eV under the highest, and with nitrogen can put it further. Its conduction edge passes over up to as many empty levels that are spread over fewer than ten atoms.", "run_times": ["r²SCAN and HSE06 on the channel in our DFT code, 2 runs (3 to 12 atoms): 10 to 58 s each on 16 vCPUs (AMD EPYC).", "melt, quench and vibrations of the glass with PET-MAD, 6 runs (99 atoms): 1,576 to 2,757 s each on 4 vCPUs (AMD EPYC).", "r²SCAN relaxation of the glass in our DFT code, 6 runs (99 atoms): 158 to 299 s each on 16 vCPUs (AMD EPYC, Intel Xeon).", "levels of the glass in our DFT code, once with HSE06 and twice with dielectric-dependent PBE0, 6 runs (99 atoms): 419 to 753 s each on 16 vCPUs (AMD EPYC, Intel Xeon).", "melt and quench of the film with PET-MAD, 16 runs (132 atoms): 830 to 1,833 s each on 4 vCPUs (AMD EPYC, Intel Xeon).", "relaxation of the sheet on the film with PET-MAD and D3, 16 runs (168 atoms): 547 to 897 s each on 4 vCPUs (AMD EPYC).", "r²SCAN+rVV10 relaxation of the stack in our DFT code, 16 runs (168 atoms): 97 to 411 s each on 16 vCPUs (AMD EPYC, Intel Xeon)."]}